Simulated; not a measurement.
{"formula": "TaCo2Ni", "space_group": "P4/mmm", "property": "magnetic ground state among collinear orders", "method": {"name": "r²SCAN", "program": "dft", "known_error": "On metals of V to Ni other than oxides and halides in our tests, it told rightly whether a magnet has a net moment or is an antiferromagnet in 82 of 96, made strong magnets' net moments 14% too large on average, and gave moments to 13 of 22 that have no magnetic order. Its competing phases and elements may have used any of our builds. Put on one zero, their energies agreed within 0.13 meV per atom in nine of ten, but about one magnetic run in fifty ended in another state."}, "notes": ["The moments are spins alone, and a site's is that within a sphere whose radius is about 0.4 of its atom's shortest bond.", "The values with spin–orbit coupling rest on a further run, with no atom moved and the spins started along c. All the others leave it out.", "Moments that are too large can reverse the polarisation's sign, as they do in iron.", "r²SCAN puts the magnetic metals Cr, Fe and Co too low in energy beside many of their compounds, so one that has been made can seem unstable, most of all where that element is among its competing phases.", "In our tests r²SCAN made most magnetic metals' net moments too large, a few by over half. A weak moment can be several times too large, and even a large one may not be real."], "caution": "Some of these results are doubtful; see the notes after them.", "values": {"magnetic_order": "ferromagnetic", "kind_of_order_is_decided_in_this_method": true, "net_moment_μB_per_formula_unit": 0.89, "magnetisation_T": 0.22, "site_moments_μB": {"Ta": -0.2, "Co": 0.64, "Ni": 0.11}, "spin_polarisation_at_fermi_level_percent": -85, "with_spin_orbit": {"sizes_of_spin_moments_μB": {"Ta": 0.2, "Co": 0.65}, "net_spin_moment_μB_per_formula_unit": 0.9}, "without_it_on_the_same_k_points": {"sizes_of_spin_moments_μB": {"Ta": 0.2, "Co": 0.64}, "net_spin_moment_μB_per_formula_unit": 0.89}, "list_of_orders": [{"order": "parallel spins", "energy_meV_per_magnetic_atom": 0}, {"order": "spins opposed in 1/4 of the Co–Co pairs at 2.59 Å, none at 3.54 Å and half at 3.66 Å", "energy_meV_per_magnetic_atom": 40}, {"order": "spins opposed in half of the Co–Co pairs at 2.59 Å, none at 3.54 Å and half at 3.66 Å", "energy_meV_per_magnetic_atom": 57}, {"order": "spins opposed in half of the Co–Co pairs at 2.59 Å, all at 3.54 Å and half at 3.66 Å", "energy_meV_per_magnetic_atom": 63}]}, "structure": {"cell": {"a": 3.659, "c": 3.537}, "sites": [["Ta", "1a", 0, 0, 0], ["Co", "2e", 0, 0.5, 0.5], ["Ni", "1c", 0.5, 0.5, 0]], "relaxed_in": "r²SCAN", "starting_structure": "a calculated one from the Alexandria database"}, "ground_state": {"method": "r²SCAN", "program": "dft", "energy_above_hull_meV_per_atom": 20}, "notes_on_the_results": {"notes": ["By their coarse meshes of k-points, the list's energies can be several meV off.", "The polarisation is averaged over about 0.1 eV, and is negative since it favours the minority spin.", "The crystal lies 20 meV per atom above another structure of this formula, one from our own calculations in space group Cmcm.", "This is the lowest state found from 11 collinear starts. The list's distances and energies, per Co, are from rougher runs with fewer k-points, on the structure relaxed from parallel spins. With the two compared states relaxed and with the full k-points, the best other state of short period (spins opposed in half of the pairs at 2.59 Å, none at 3.54 Å and all at 3.66 Å) lies 64 meV per Co higher. An order that turns over less often, as with two layers up and two down, or unevenly, as with one spin in four, lies closer to parallel spins, at +40 meV per Co in the rougher runs, but isn't counted as the best other state. At least one more order whose period is longer than the shortest in its direction lies closer too, and isn't counted either. The list leaves out further states, from +63 up."]}}